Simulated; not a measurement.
{"formula": "H4B2O4", "space_group": "P2_1/c", "property": "relaxed structure and ground state", "method": {"name": "BEEF-vdW", "program": "VASP 6.6.1", "in_general": "The crystal is relaxed with density functional theory in VASP, a plane-wave PAW code, using BEEF-vdW, a nonlocal van der Waals functional that was trained on molecules, solids and surfaces, with spin. DFT starts from a learned potential's guess (PET-MAD or PET-OMat) where that lies near the starting structure, and from the starting structure too where the guess goes far. A few collinear magnetic orders are tried wherever a moment survives, and the relaxation keeps the starting symmetry unless such an order lowers it. All this is at 0 K, for perfectly ordered crystals, without zero-point energy, spin–orbit coupling or a Hubbard U. VASP gives the energies, forces and stresses, and our own optimiser moves the atoms and the cell, with the stress corrected for the finite cutoff."}, "notes": ["Its formula, as written here, counts as 2 formula units."], "structure": {"cell": {"a": 8.16, "b": 7.837, "c": 7.394, "beta": 119.59}, "sites": [["H", "4e", 0.0615, 0.21, 0.0573], ["H", "4e", 0.2134, 0.5599, 0.7062], ["H", "4e", 0.3264, 0.6144, 0.3351], ["H", "4e", 0.3842, 0.1695, 0.8894], ["B", "4e", 0.0793, 0.5746, 0.0829], ["B", "4e", 0.4261, 0.0811, 0.4254], ["O", "4e", 0.055, 0.7511, 0.5601], ["O", "4e", 0.2535, 0.0571, 0.2491], ["O", "4e", 0.2454, 0.5203, 0.2514], ["O", "4e", 0.4787, 0.2518, 0.9821]], "relaxed_in": "BEEF-vdW", "starting_structure": "a measured one from the Crystallography Open Database", "before_relaxation": {"space_group": "P2_1/c", "cell": {"a": 7.409, "b": 7.666, "c": 7.042, "beta": 116.04}, "sites": [["H", "4e", 0.048, 0.211, 0.042], ["H", "4e", 0.208, 0.546, 0.708], ["H", "4e", 0.328, 0.605, 0.334], ["H", "4e", 0.392, 0.176, 0.901], ["B", "4e", 0.08, 0.5763, 0.0839], ["B", "4e", 0.4235, 0.0816, 0.4243], ["O", "4e", 0.0537, 0.7468, 0.5591], ["O", "4e", 0.2462, 0.0551, 0.2479], ["O", "4e", 0.2498, 0.5226, 0.2543], ["O", "4e", 0.4758, 0.2485, 0.9797]]}}, "values": {"volume_Å3_per_atom": 10.28, "density_g_per_cm3": 1.45, "formation_energy_eV_per_atom": -1.324, "band_gap_eV": 5.0, "least_direct_gap_eV": 5.0, "magnetic_order": "none"}, "measured": ["Measured at an unlisted temperature: a = 7.409 Å, b = 7.666 Å, c = 7.042 Å and β = 116.04° (Baber et al., New Journal of Chemistry, 2003; COD 7050579). The relaxed volume is 14.4% larger. In the measured cell, the relaxed fractional coordinates put every atom but H within 0.06 Å of its measured place, and every H within 0.12 Å. A measured place of H is often rough, above all where it was found with X-rays, which hardly see H and put it too near the atom that it is bonded to."], "notes_on_the_results": {"notes": ["Relaxed H₄B₂O₄ (its formula unit is taken as H₂BO₂): space group P2_1/c, 40 atoms in the primitive cell, 10.28 Å³ per atom, 1.45 g/cm³", "Neighbours: H1, H2, H3 and H4 have 1 O at 0.97 to 0.98 Å, and face 1 O at 1.84 to 1.93 Å (O–H···O 160 to 167°). B1 and B2 have 2 O at 1.38 Å (116° apart) and 1 B at 1.72 to 1.73 Å. O1, O2, O3 and O4 have 1 H at 0.97 to 0.98 Å and 1 B at 1.38 Å.", "The strongest bonds, judged by their lengths, form separate H₄B₂O₄ groups, and the shortest contact between those is H–O at 1.84 Å. Between atoms other than H it is O–O at 2.80 Å.", "DFT ends in this structure both from the starting structure and from a learned potential's guess.", "Formation energy: −1.324 eV per atom, from H₂ molecules, α-rhombohedral B (space group R-3m) and O₂ molecules.", "Magnetism: no moments survive from a start with parallel spins.", "Band gap (BEEF-vdW): 5.00 eV, direct, at Γ."]}, "run_times": {"this_calculation": ["The learned potential PET-MAD, first guess at the structure, which DFT may not use (40 atoms): 18 s on 4 vCPUs (AMD EPYC).", "VASP, BEEF-vdW single point, 2 runs (40 atoms, 16 k-points, spin-polarised, light settings): 83 s to 2.2 min each on 32 vCPUs.", "The learned potential PET-OMat, finite-difference Hessian to precondition DFT's relaxation, 5 runs (40 atoms): 12 to 24 s each on 4 vCPUs, summing to 84 s.", "VASP, BEEF-vdW relaxation, 5 runs (40 atoms): from 2.7 min (16 k-points, 3 steps) to 12 min (8 k-points, 13 steps) on 32 vCPUs, summing to 32 min.", "VASP, BEEF-vdW single point with band energies (40 atoms, 3×3×3 k-mesh, bands at 51 k-points): 2.6 min on 32 vCPUs (Intel Xeon).", "Together these used 20 vCPU-hours."]}}